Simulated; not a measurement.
{"material": "Au(111) on Sb₂O₃(100) (valentinite structure)", "family": "metal films on oxides and halides", "design": {"metal": "Au(111)", "substrate": "Sb2O3(100)"}, "interface": "Au(111) on Sb₂O₃(100) (valentinite structure)", "metal_structure": "fcc", "model": "A clean film on a clean face, at 0 K. It is strained to a common cell with at least six of its atoms to a layer, and never to a smaller one or a multiple of that, even where the two lattices match, so it usually meets the face at many different sites. The work of adhesion is the work to part them, or twice the metal's surface energy if that is less. The contact angle follows from it by the Young–Dupré equation.", "method": "r²SCAN+rVV10 with PAW at 450 eV, in the DFT code. The learned potential PET-MAD searched for the face's reconstruction and the film's placing, and DFT relaxed the lowest that it found, with the ceramic's lower half held and the film's outer layers rigid. There is no dipole correction. Each material's crystal and surface energy, and an insulator's band edges, were calculated once beforehand, and aren't among this design's timed runs.", "check_against_measurements": {"summary": "The work of adhesion was compared with published wetting, mostly read at second hand (Harding 1970, Ogino 1973, Li 1992, Gladkikh 2015, and others). Nearly all is of liquid drops, whose works were divided by 0.78, the median ratio of the liquids' measured tensions to the calculated surface energies. On 46 pairs, changes were 0.73 J/m² off, against 0.84 for predicting none, but changes of substrate alone were no better than predicting none, and Fe, Co and Ni on silica came out about 1 J/m² too low. So the least change is supported only for a change of metal. A single contact angle, fitted to all pairs, does better, at 0.60. Pairs that reacted in the laboratory were left out, though some are allowed here, such as Ti on MgO. The angle was not scored, and the height and the barrier are unchecked. Three pairs that were found later, on Y₂O₃ and BaTiO₃, were missed by 0.4 to 0.6 J/m², and leave those figures nearly as they are. Only 16 of the listed crystals were compared, so the rest are unchecked, as are films of Sb, Bi and compounds.", "properties": {"work of adhesion": {"bar": "missed, with an error in a change of 0.73 J/m² where at most 0.45 was allowed, and 73% of signs right where 80% were needed", "least_change_taken_as_resolved": "0.8 J/m²"}}, "failed": {"a work of adhesion's change between two substrates": "an error in a change of 0.68 J/m², against a bar of 0.45 and 0.60 for predicting no change"}}, "known_limit": "The work to part is the strained film's, while the metal's surface energy is the unstrained one. The contact angle, the cap on the work of adhesion and any interface energy therefore mix the two, and may be biased where the strain changes the film's area by over 5%, as it does in this cell. The size of that bias wasn't calculated.", "warnings": ["To fit the cell, the film is strained by over 7% in one direction, far more than a thick film would hold. The work to part is that strained film's, while the metal's surface energy, which sets the contact angle and caps the work of adhesion, is the unstrained one."], "work_of_adhesion_J_per_m2": 0.5, "work_to_part_J_per_m2": 0.5, "work_to_part_before_sides_relax_J_per_m2": 0.54, "work_to_part_by_PET_MAD_J_per_m2": 0.2, "given_back_as_sides_relax_J_per_m2": {"film": 0.02, "ceramic": 0.02}, "contact_angle_degrees": 127, "metal_surface_energy_J_per_m2": 1.22, "ceramic_surface_energy_mean_of_both_faces_J_per_m2": 0.27, "first_layer_above_highest_ceramic_atom_angstrom": 2.42, "first_layer_to_nearest_ceramic_atom": {"Au–Sb": {"least_angstrom": 2.63, "mean_angstrom": 3.71, "film_atoms": 17, "film_atoms_near_the_least": 4, "near_means_within_angstrom": 0.35}, "Au–O": {"least_angstrom": 2.95, "mean_angstrom": 3.78, "film_atoms": 17, "film_atoms_near_the_least": 2, "near_means_within_angstrom": 0.35}}, "in_the_top_angstrom_of_a_cell_of_the_bare_face": "2 Sb and 4 O", "area_angstrom2": 133.3, "film_principal_strains": [0.0741, 0.0028], "angle_as_laid_between_film_shortest_in_plane_bond_and_face_shortest_repeat_degrees": 14.3, "k_mesh": [3, 2, 1], "electron_barrier_with_HSE06_edges_eV": 1.33, "ceramic_HSE06_gap_on_its_mesh_eV": 2.91, "barrier_range_over_the_middle_atoms_eV": 0.51, "barrier_definition": "The bulk's HSE06 conduction edge, lined up on the electrostatic potential at the slab's middle atoms, less the slab's r²SCAN+rVV10 Fermi level. The range is the span of those atoms' line-ups. That span is between single sites of a thin, relaxed slab, and isn't the mean's error. In 173 test designs the innermost atoms alone moved the mean by at most about 0.25 eV.", "bulk_HSE06_and_r2SCAN_edges_seconds_on_16_CPUs": 100, "crystals": ["Sb₂O₃ is indexed in Pccn, with a = 4.893 Å, b = 12.367 Å, c = 5.390 Å, as DFT relaxed it. It started from the Crystallography Open Database's entry 9007587, which PET-MAD relaxed first."], "structure_relaxed_by_PET_MAD": {"cell_angstrom": [[0.0, -10.779, 0.0], [12.367, -5.39, 0.0], [0.0, 0.0, 29.729]], "elements": ["Sb", "Sb", "Sb", "Sb", "O", "O", "O", "O", "O", "O", "O", "O", "O", "O", "O", "O", "Sb", "Sb", "Sb", "Sb", "Sb", "Sb", "Sb", "Sb", "O", "O", "O", "O", "O", "O", "O", "O", "O", "O", "O", "O", "Sb", "Sb", "Sb", "Sb", "Sb", "Sb", "Sb", "Sb", "O", "O", "O", "O", "O", "O", "O", "O", "O", "O", "O", "O", "Sb", "Sb", "Sb", "Sb", "Sb", "Sb", "Sb", "Sb", "O", "O", "O", "O", "O", "O", "O", "O", "O", "O", "O", "O", "Sb", "Sb", "Sb", "Sb", "Au", "Au", "Au", "Au", "Au", "Au", "Au", "Au", "Au", "Au", "Au", "Au", "Au", "Au", "Au", "Au", "Au", "Au", "Au", "Au", "Au", "Au", "Au", "Au", "Au", "Au", "Au", "Au", "Au", "Au", "Au", "Au", "Au", "Au", "Au", "Au", "Au", "Au", "Au", "Au", "Au", "Au", "Au", "Au", "Au", "Au", "Au", "Au", "Au", "Au", "Au", "Au", "Au", "Au", "Au", "Au", "Au", "Au", "Au", "Au", "Au", "Au", "Au", "Au", "Au", "Au", "Au", "Au"], "positions_angstrom": [[1.617, -9.803, 5.501], [1.617, -4.413, 5.501], [4.561, -7.107, 5.5], [4.561, -12.497, 5.5], [0.673, -6.086, 6.047], [0.673, -0.696, 6.047], [5.505, -8.781, 6.046], [5.505, -3.391, 6.046], [3.236, -10.612, 6.309], [3.236, -5.222, 6.309], [2.942, -7.917, 6.309], [2.942, -2.528, 6.309], [5.448, -6.195, 7.04], [5.448, -11.584, 7.04], [0.732, -8.891, 7.042], [0.732, -3.501, 7.042], [4.716, -9.78, 7.525], [4.716, -4.391, 7.525], [1.462, -7.085, 7.527], [1.462, -1.696, 7.527], [7.758, -6.367, 7.855], [7.758, -11.757, 7.855], [10.789, -9.063, 7.853], [10.789, -14.452, 7.853], [6.896, -9.985, 8.401], [6.896, -4.596, 8.401], [11.65, -7.29, 8.399], [11.65, -12.68, 8.399], [9.26, -5.492, 8.916], [9.26, -10.881, 8.916], [9.285, -8.186, 8.913], [9.285, -13.576, 8.913], [11.642, -9.993, 9.392], [11.642, -15.382, 9.392], [6.905, -7.298, 9.393], [6.905, -12.688, 9.393], [10.791, -6.353, 9.948], [10.791, -11.743, 9.948], [7.759, -9.048, 9.948], [7.759, -3.658, 9.948], [1.607, -9.826, 10.388], [1.628, -4.44, 10.391], [4.562, -7.113, 10.395], [4.577, -12.511, 10.382], [0.733, -6.174, 10.951], [0.733, -0.79, 10.944], [5.452, -8.86, 10.934], [5.471, -3.464, 10.942], [3.127, -10.7, 11.415], [3.15, -5.306, 11.401], [3.07, -8.001, 11.447], [3.067, -2.613, 11.412], [5.482, -6.184, 11.931], [5.464, -11.582, 11.94], [0.727, -8.92, 11.954], [0.748, -3.508, 11.959], [4.606, -9.776, 12.489], [4.629, -4.405, 12.493], [1.54, -7.129, 12.515], [1.593, -1.703, 12.504], [7.651, -6.362, 12.725], [7.586, -11.795, 12.72], [10.994, -9.09, 12.71], [10.904, -14.541, 12.801], [6.894, -9.974, 13.228], [6.904, -4.583, 13.285], [11.699, -7.302, 13.3], [11.646, -12.72, 13.258], [9.155, -5.528, 13.927], [9.071, -10.918, 13.978], [9.483, -8.24, 13.942], [9.417, -13.595, 13.952], [11.694, -10.156, 14.206], [11.668, -15.513, 14.337], [6.911, -7.4, 14.217], [6.849, -12.779, 14.252], [10.697, -6.435, 14.817], [10.682, -11.791, 14.745], [7.87, -9.08, 14.713], [7.811, -3.655, 14.817], [15.432, -18.952, 17.185], [14.763, -16.097, 17.228], [14.074, -13.188, 17.263], [13.41, -21.086, 17.255], [12.651, -18.244, 17.21], [18.189, -19.708, 17.184], [17.53, -16.843, 17.255], [16.826, -13.956, 17.259], [16.167, -21.851, 17.221], [21.337, -20.283, 17.331], [20.382, -17.52, 17.361], [19.712, -14.67, 17.288], [18.958, -22.563, 17.257], [12.003, -15.34, 17.258], [23.53, -17.967, 17.261], [22.927, -25.846, 17.346], [21.958, -23.102, 17.323], [14.965, -20.622, 19.595], [14.215, -17.759, 19.573], [13.508, -14.891, 19.593], [12.738, -12.023, 19.558], [12.082, -19.926, 19.601], [17.848, -21.297, 19.572], [17.103, -18.457, 19.579], [16.383, -15.582, 19.592], [15.67, -12.696, 19.602], [20.737, -21.95, 19.562], [19.981, -19.128, 19.599], [19.267, -16.223, 19.594], [18.561, -24.172, 19.57], [23.685, -22.486, 19.557], [22.948, -19.646, 19.537], [22.184, -16.828, 19.538], [21.459, -24.786, 19.547], [14.412, -22.301, 21.862], [13.684, -19.448, 21.862], [12.957, -16.594, 21.862], [12.23, -13.741, 21.862], [11.502, -10.888, 21.862], [17.322, -22.935, 21.862], [16.594, -20.082, 21.862], [15.867, -17.228, 21.862], [15.139, -14.375, 21.862], [20.232, -23.569, 21.862], [19.504, -20.716, 21.862], [18.777, -17.862, 21.862], [18.049, -15.009, 21.862], [23.141, -24.203, 21.862], [22.414, -21.35, 21.862], [21.686, -18.496, 21.862], [20.959, -15.643, 21.862], [15.382, -18.919, 24.229], [14.654, -16.066, 24.229], [13.927, -13.213, 24.229], [13.2, -21.138, 24.229], [12.472, -18.285, 24.229], [18.292, -19.553, 24.229], [17.564, -16.7, 24.229], [16.837, -13.847, 24.229], [16.109, -21.772, 24.229], [21.202, -20.187, 24.229], [20.474, -17.334, 24.229], [19.747, -14.481, 24.229], [19.019, -22.407, 24.229], [11.745, -15.432, 24.229], [23.384, -17.968, 24.229], [22.656, -25.894, 24.229], [21.929, -23.041, 24.229]]}, "structure_relaxed_by_DFT": {"cell_angstrom": [[0.0, -10.779, 0.0], [12.367, -5.39, 0.0], [0.0, 0.0, 29.729]], "elements": ["Sb", "Sb", "Sb", "Sb", "O", "O", "O", "O", "O", "O", "O", "O", "O", "O", "O", "O", "Sb", "Sb", "Sb", "Sb", "Sb", "Sb", "Sb", "Sb", "O", "O", "O", "O", "O", "O", "O", "O", "O", "O", "O", "O", "Sb", "Sb", "Sb", "Sb", "Sb", "Sb", "Sb", "Sb", "O", "O", "O", "O", "O", "O", "O", "O", "O", "O", "O", "O", "Sb", "Sb", "Sb", "Sb", "Sb", "Sb", "Sb", "Sb", "O", "O", "O", "O", "O", "O", "O", "O", "O", "O", "O", "O", "Sb", "Sb", "Sb", "Sb", "Au", "Au", "Au", "Au", "Au", "Au", "Au", "Au", "Au", "Au", "Au", "Au", "Au", "Au", "Au", "Au", "Au", "Au", "Au", "Au", "Au", "Au", "Au", "Au", "Au", "Au", "Au", "Au", "Au", "Au", "Au", "Au", "Au", "Au", "Au", "Au", "Au", "Au", "Au", "Au", "Au", "Au", "Au", "Au", "Au", "Au", "Au", "Au", "Au", "Au", "Au", "Au", "Au", "Au", "Au", "Au", "Au", "Au", "Au", "Au", "Au", "Au", "Au", "Au", "Au", "Au", "Au", "Au"], "positions_angstrom": [[1.617, -9.803, 5.501], [1.617, -4.413, 5.501], [4.561, -7.107, 5.5], [4.561, -12.497, 5.5], [0.673, -6.086, 6.047], [0.673, -0.696, 6.047], [5.505, -8.781, 6.046], [5.505, -3.391, 6.046], [3.236, -10.612, 6.309], [3.236, -5.222, 6.309], [2.942, -7.917, 6.309], [2.942, -2.528, 6.309], [5.448, -6.195, 7.04], [5.448, -11.584, 7.04], [0.732, -8.891, 7.042], [0.732, -3.501, 7.042], [4.716, -9.78, 7.525], [4.716, -4.391, 7.525], [1.462, -7.085, 7.527], [1.462, -1.696, 7.527], [7.758, -6.367, 7.855], [7.758, -11.757, 7.855], [10.789, -9.063, 7.853], [10.789, -14.452, 7.853], [6.896, -9.985, 8.401], [6.896, -4.596, 8.401], [11.65, -7.29, 8.399], [11.65, -12.68, 8.399], [9.26, -5.492, 8.916], [9.26, -10.881, 8.916], [9.285, -8.186, 8.913], [9.285, -13.576, 8.913], [11.642, -9.993, 9.392], [11.642, -15.382, 9.392], [6.905, -7.298, 9.393], [6.905, -12.688, 9.393], [10.791, -6.353, 9.948], [10.791, -11.743, 9.948], [7.759, -9.048, 9.948], [7.759, -3.658, 9.948], [1.616, -9.828, 10.446], [1.636, -4.441, 10.454], [4.545, -7.114, 10.447], [4.555, -12.512, 10.441], [0.734, -6.17, 11.008], [0.734, -0.787, 10.999], [5.444, -8.851, 10.986], [5.457, -3.459, 10.994], [3.144, -10.694, 11.458], [3.155, -5.299, 11.462], [3.046, -7.993, 11.484], [3.046, -2.605, 11.469], [5.472, -6.188, 11.978], [5.465, -11.586, 11.985], [0.724, -8.928, 12.001], [0.739, -3.519, 12.013], [4.621, -9.784, 12.541], [4.641, -4.402, 12.552], [1.526, -7.134, 12.568], [1.562, -1.71, 12.564], [7.622, -6.382, 12.719], [7.578, -11.812, 12.758], [10.992, -9.134, 12.753], [10.906, -14.567, 12.816], [6.9, -9.983, 13.256], [6.915, -4.588, 13.284], [11.675, -7.334, 13.323], [11.63, -12.739, 13.279], [9.157, -5.564, 13.886], [9.059, -10.955, 14.035], [9.469, -8.277, 13.965], [9.415, -13.632, 13.977], [11.681, -10.182, 14.258], [11.662, -15.543, 14.346], [6.902, -7.398, 14.23], [6.836, -12.8, 14.277], [10.666, -6.449, 14.814], [10.678, -11.828, 14.769], [7.845, -9.074, 14.744], [7.798, -3.673, 14.838], [15.443, -18.982, 17.195], [14.771, -16.117, 17.203], [14.09, -13.205, 17.22], [13.421, -21.114, 17.247], [12.67, -18.238, 17.236], [18.19, -19.755, 17.193], [17.544, -16.874, 17.233], [16.843, -13.999, 17.234], [16.183, -21.902, 17.214], [21.4, -20.264, 17.325], [20.395, -17.546, 17.348], [19.733, -14.704, 17.316], [18.972, -22.583, 17.264], [12.033, -15.312, 17.265], [23.548, -17.922, 17.278], [22.956, -25.796, 17.348], [21.987, -23.069, 17.321], [14.985, -20.624, 19.54], [14.242, -17.751, 19.532], [13.539, -14.888, 19.55], [12.772, -12.02, 19.521], [12.112, -19.926, 19.568], [17.843, -21.304, 19.538], [17.106, -18.463, 19.529], [16.39, -15.587, 19.534], [15.671, -12.706, 19.542], [20.73, -21.943, 19.528], [19.98, -19.133, 19.561], [19.256, -16.244, 19.558], [18.547, -24.183, 19.534], [23.706, -22.467, 19.531], [22.968, -19.627, 19.527], [22.179, -16.809, 19.503], [21.472, -24.77, 19.521], [14.398, -22.279, 21.765], [13.671, -19.426, 21.765], [12.943, -16.573, 21.765], [12.216, -13.719, 21.765], [11.488, -10.866, 21.765], [17.308, -22.913, 21.765], [16.58, -20.06, 21.765], [15.853, -17.207, 21.765], [15.126, -14.353, 21.765], [20.218, -23.547, 21.765], [19.49, -20.694, 21.765], [18.763, -17.841, 21.765], [18.035, -14.987, 21.765], [23.127, -24.181, 21.765], [22.4, -21.328, 21.765], [21.672, -18.475, 21.765], [20.945, -15.622, 21.765], [15.368, -18.898, 24.133], [14.641, -16.044, 24.133], [13.913, -13.191, 24.133], [13.186, -21.117, 24.133], [12.458, -18.264, 24.133], [18.278, -19.532, 24.133], [17.55, -16.678, 24.133], [16.823, -13.825, 24.133], [16.095, -21.751, 24.133], [21.188, -20.166, 24.133], [20.46, -17.312, 24.133], [19.733, -14.459, 24.133], [19.005, -22.385, 24.133], [11.731, -15.41, 24.133], [23.37, -17.946, 24.133], [22.642, -25.872, 24.133], [21.915, -23.019, 24.133]]}, "run_times": ["search of a film's placings with PET-MAD (148 atoms): 110 s on 16 vCPUs (AMD EPYC).", "r²SCAN+rVV10 relaxation of a slab, 5 runs (68 to 148 atoms): 77 to 407 s each on 16 vCPUs (AMD EPYC, Intel Xeon).", "r²SCAN+rVV10 levels of a slab (148 atoms): 222 s on 16 vCPUs (Intel Xeon)."]}